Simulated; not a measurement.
{"formula": "Li2SnSe3", "space_group": "Cc", "property": "point defect", "of": {"defect": "Sn on Li's site", "site": ["Li", "4a", 0.1739, 0.4123, 0.5264]}, "method": {"name": "r²SCAN+rVV10 supercell at one k-point, searched from several starting structures in PBEsol, corrected for its size, and set against HSE06's band edges", "program": "VASP 6.6.1, with our DFT code for the band edges and the permittivity, and pydefect 0.10.1 for the correction", "known_error": "This sort of defect wasn't checked systematically, but donors' levels deeper than 0.1 eV were 0.4 eV from measured ones on average, and anion vacancies' 0.6 eV; formation energies were 0.5 eV off for Schottky and Frenkel pairs, nearly all in halides, and a like calculation of neutral oxygen vacancies was 0.8 eV off."}, "notes": ["Charges from +3 to −1 were calculated, in a supercell of 48 atoms whose images lie 10.6 Å apart. There, at one mean-value k-point, away from Γ, VASP relaxed 20 defect structures with PBEsol, and then, with r²SCAN+rVV10, the best at each charge that the defect held. A relaxation stops, often at its first step in the second functional, once it is predicted to gain under 4 meV more in the first or 8 meV in the second, and that gain is counted. One that runs out of steps may have up to 50 meV left. The size correction (after Kumagai and Oba) uses a static permittivity of 7.1 to 9.6 by axis. Of two sites it is on the one that is lowest at a charge of +3, by 0.05 eV in PBEsol. Its other charges were started only there, and on another site its levels may differ.", "Only the nearest neighbours are listed, so longer bonds may be left out.", "The remaining notes are on the crystal's structure and ground state.", "The gap in r²SCAN+rVV10 is typically 20 to 30% too narrow, by our tests."], "caution": "Some of these results are doubtful; see the notes after them.", "values": {"stable_charges": null, "transition_levels": null, "formation_energy_with_fermi_level_at_valence_band_top_eV": null, "formation_energy_with_fermi_level_in_mid_gap_eV": null}, "structure": {"cell": {"a": 12.522, "b": 7.21, "c": 7.826, "beta": 120.98}, "sites": [["Li", "4a", 0, 0.0658, 0], ["Li", "4a", 0.1739, 0.4123, 0.5264], ["Sn", "4a", 0.3172, 0.0852, -0.0068], ["Se", "4a", 0.1235, 0.0972, 0.3746], ["Se", "4a", 0.2921, 0.4174, 0.897], ["Se", "4a", 0.4575, 0.0797, 0.3828]], "relaxed_in": "r²SCAN+rVV10", "starting_structure": "a measured one from the Crystallography Open Database"}, "ground_state": {"method": "r²SCAN+rVV10", "program": "our DFT code", "energy_above_hull_meV_per_atom": 0, "magnetic_order": "none"}, "notes_on_the_results": {"notes": ["The band edges are HSE06's, by our DFT code, 2.2 eV apart. Aligned by the mean electrostatic potential, HSE06's valence-band top lies 0.32 eV below r²SCAN+rVV10's, and its conduction-band bottom 0.21 eV above r²SCAN+rVV10's, whose gap is 1.68 eV with the supercell's settings. These values leave out spin–orbit coupling, which narrows the ground state's gap by 0.07 eV. Unless it is said below, a deep level stays put while those edges move, so its depth changes by that edge's shift.", "The defect's levels aren't settled, since at a charge of −1 the whole cell rearranged. Started from the same rearrangement, the perfect supercell gains nothing that matters in PBEsol, so the rearrangement is the defect's own, and reaches too far for this cell.", "The study goes on without counting those runs of the defect, so none of the numbers below is settled. As the Fermi level rises through the gap, the defect's charge goes from +3 to +2, then +1, then −1. (+3/+2) lies 0.43 eV above the valence-band top and 1.77 eV below the conduction-band bottom. (+2/+1) lies 0.60 eV above the valence-band top and 1.61 eV below the conduction-band bottom. (+1/−1) lies 1.90 eV above the valence-band top and 0.31 eV below the conduction-band bottom. It takes more than one electron at once (negative U), and there the charge 0 lies 0.11 eV higher.", "At a charge of +3, it has 4 Se at 2.55 to 2.60 Å, where Li had 4 Se at 2.49 to 2.63 Å. At a charge of +2, with one unpaired electron and 86% of the atoms' spin on one Sn and four Se, it has 4 Se at 2.67 to 2.80 Å, where Li had 4 Se at 2.49 to 2.63 Å. At a charge of +1, it has 4 Se at 2.75 to 3.12 Å, where Li had 4 Se at 2.49 to 2.63 Å, and lies 0.6 Å off the site, and one Se atom has moved 0.9 Å away from the defect's site. At a charge of −1, it has 4 Se at 2.60 to 3.01 Å, where Li had 4 Se at 2.49 to 2.63 Å, and lies 0.7 Å off the site, and 4 Se atoms have moved 0.6 to 0.8 Å off their sites.", "Formation energy, not settled: 0.98 eV with the Fermi level in mid-gap (−1.15 eV at the valence-band top and 1.48 eV at the conduction-band bottom), under the conditions of growth that favour the defect most, with chemical potentials, counted from the elements at 0 K, of −0.50 eV for Sn and −1.91 eV for Li, in equilibrium with solid SnSe from the Materials Project. Under the conditions that favour it least, it costs 0.68 eV more. Where the energy is below zero, the defect would form until it had moved the Fermi level.", "At a charge of +2 the defect can capture an electron from the conduction-band bottom, which frees 1.61 eV. Its luminescence isn't settled, since its levels aren't, so these numbers are only for information. The atoms then move, by 12.1 amu^½ Å in mass-weighted distance, and give 0.57 eV to phonons, so the emission peaks at 1.04 eV. Of that relaxation, 0.11 eV is the correction for the cell's size, mostly for the ions' polarisation beyond it. The motion and its forces are only those within the cell. By the forces that set off that motion, the phonons' mean energy is 17 meV, and so the Huang–Rhys factor is 34. That makes the band 0.23 eV wide at half its height in the cold, and 0.41 eV at 300 K. The two states' parabolas cross 0.47 eV up, which is the classical barrier to capture without light. Any error in HSE06's gap passes into these energies.", "At a charge of −1 at least one starting structure didn't settle, or rearranged the whole cell, and is left out.", "These further numbers aren't settled. Another state at a charge of −1 isn't counted, since the whole cell rearranged. If it is counted, then by r²SCAN+rVV10's own states, at +3, +2, +1, 0 and −1, (+1/−1) lies 0.37 eV below the conduction-band bottom."]}, "run_times": {"this_property": ["Our DFT code, r²SCAN single point, 2 runs (12 atoms): 12 s (36 k-points) and 18 s (5×5×5 k-mesh) on 4 vCPUs (AMD EPYC 9R45).", "Our DFT code, r²SCAN single point with band energies, 3 runs (12 atoms): from 23 s (36 k-points, bands at 5 k-points) to 43 s (36 k-points, bands at 75 k-points) on 4 vCPUs (Intel Xeon), summing to 99 s.", "Our DFT code, HSE06 single point (12 atoms, 36 k-points): 84 s on 16 vCPUs (Intel Xeon).", "Our DFT code, r²SCAN DFPT Γ-point phonons, permittivity and Born charges with their ground state (12 atoms, 48 k-points, further k-points of its own for the field's response): 95 s on 16 vCPUs (AMD EPYC).", "pydefect, finite-size charge corrections, 24 runs: 1 to 3 s each on 4 vCPUs (AMD EPYC), summing to 36 s.", "Its runs, timed or not, include those on the perfect crystal, and any on an element, but not those behind its hull of competing phases."]}}